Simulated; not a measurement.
{"formula": "Ag2ZrF7", "space_group": "C2/c", "property": "lattice thermal conductivity", "of": {"temperature_K": 300}, "method": {"name": "harmonic phonons by finite displacements in r²SCAN", "program": "Our DFT code for the forces and phonopy 4.13 for the interpolation, with our own scripts for the force constants and sums", "known_error": "In our tests of r²SCAN, 11 of 136 crystals with a measured structure had an imaginary mode, and in 7 crystals whose lowest mode was at 20i to 73i cm⁻¹, VASP's lay within 9 cm⁻¹ of it."}, "notes": ["Wavevectors q are in the reciprocal axes of the conventional cell.", "The remaining notes are on the crystal's structure and ground state.", "r²SCAN can choose the wrong magnetic order, or give one to a crystal that really has none."], "caution": "The crystal's structure or ground state is in some doubt; see the notes after the results.", "structure": {"cell": {"a": 11.917, "b": 6.282, "c": 7.421, "beta": 120.16}, "sites": [["Ag", "8f", 0.1642, -0.004, 0.228], ["Zr", "4e", 0, 0.5062, 0.25], ["F", "4e", 0, 0.8852, 0.25], ["F", "8f", 0.076, 0.3576, 0.0548], ["F", "8f", 0.1218, 0.2631, 0.4207], ["F", "8f", 0.1845, 0.3681, 0.8259]], "relaxed_in": "r²SCAN", "starting_structure": "a calculated one from the Alexandria database"}, "values": {"conductivity_W_per_m_K": null}, "ground_state": {"method": "r²SCAN", "program": "our DFT code", "energy_above_hull_meV_per_atom": 16, "magnetic_order": "ferromagnetic", "kind_of_order_is_decided_in_this_method": false}, "notes_on_the_results": {"notes": ["No conductivity was calculated, since the Boltzmann equation needs every phonon to be real.", "There are imaginary modes at 1 of the 6 wavevectors that were calculated. The lowest calculated mode is 24i cm⁻¹ at q = (1/2, 1/2, 0). It has 56% of its kinetic energy on F and 35% on Zr, and moves the atoms mostly along c. F moves furthest. So the crystal would probably distort at 0 K, unless zero-point motion prevents it. Heat can make such a structure stable, which harmonic phonons can't show.", "The remaining notes are on the crystal's structure and ground state.", "The magnetic order is undecided, since the lowest states are too close to rank with confidence.", "The gap depends on the order: in r²SCAN and on the same k-points, another state, with opposed spins and no net moment, has a gap that is 0.12 eV wider.", "Without a U, the gap in r²SCAN of a compound with moments on an open d shell can be several times too narrow."]}, "run_times": {"this_property": ["Our DFT code, r²SCAN single point, 140 runs (spin-polarised): from 24 s (20 atoms, 240 k-points) to 3.0 min (40 atoms, 120 k-points) on 16 vCPUs, summing to 4.5 h.", "Our DFT code, PBEsol+U single point, 4 runs (20 atoms, spin-polarised): from 7 s (3×3×3 k-mesh, light settings) to 16 s (36 k-points) on 4 vCPUs (AMD EPYC), summing to 45 s.", "Our DFT code, PBEsol+U single point, 2 runs (20 atoms, spin-polarised): 15 s (6×6×6 k-mesh) and 16 s (180 k-points) on 16 vCPUs (AMD EPYC).", "Our DFT code, PBEsol+U search for the lowest filling of the orbitals, 2 runs (20 atoms, 16 k-points, spin-polarised, light settings): 6 to 7 s each on 4 vCPUs (AMD EPYC).", "Our DFT code, PBEsol+U relaxation (20 atoms, 72 k-points, spin-polarised, 7 steps): 22 s on 16 vCPUs (AMD EPYC).", "Our DFT code, PBEsol+U single point with band energies, 2 runs (20 atoms, 180 k-points, spin-polarised): 15 s (bands at 10 k-points) and 32 s (bands at 157 k-points) on 16 vCPUs (AMD EPYC).", "Our DFT code, PBEsol+U DFPT permittivity and Born charges with their ground state (20 atoms, 180 k-points, further k-points of its own for the field's response, spin-polarised): 3.3 min on 16 vCPUs (AMD EPYC).", "phonopy, phonon spectrum and thermal properties from given force constants (20 atoms): 12 s on 4 vCPUs (AMD EPYC).", "phonopy, phonon density of states from given force constants (20 atoms): 6 s on 4 vCPUs (AMD EPYC).", "Together these used 73 vCPU-hours."]}}